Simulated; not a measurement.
{"formula": "YIrSi", "space_group": "P4/nmm", "property": "optical response and colour of a metal", "method": {"name": "r²SCAN", "program": "dft", "known_error": "In our tests on 21 metals, its reflectance near 633 nm missed the measured one by 4 percentage points in the median, but by 19 to 28 in copper, TiN and AuAl₂, and in an earlier test by 38 in VN."}, "notes": ["The spectrum is that of independent particles, without local fields or spin–orbit coupling. The free electrons' damping isn't calculated, but taken as 0.1 eV. The transitions between bands are smeared by 0.1 eV, and their lifetimes, which would smooth peaks and dips, are left out.", "A reflectance is a flat surface's at normal incidence, and the colour is that of its mirror reflection in daylight. They and ε are means over polarisations. The film is free-standing and has that mean ε, and the sunlight is AM1.5G. The sphere is far smaller than the wavelength, and a value for a range is a mean over photon energy.", "These are the figures of the magnetic order that is given, and can change much with that order. The plasma energy and colour can be far off if the moments are false.", "The lowest plasmon is taken as the first energy at which ε₁ rises through zero with an ε₂ under 2, or under 5 if that zero is sharp. The strongest peak of energy loss can lie far higher. Over 8 eV ε₁ often grazes zero, so the plasmon can be many eV wide, and another zero could have counted. Its energy hasn't been tested against measurement."], "caution": "The crystal's structure or ground state is in some doubt; see the notes after the results.", "values": {"unscreened_plasma_energy_of_free_electrons_eV": 3.07, "least_unscreened_plasma_energy_over_polarisations_eV": 2.88, "polarisation_of_plasmon_and_onset": "none, as they are those of the mean ε", "lowest_plasmon_eV": 17.95, "interband_onset_eV": null, "reflectance_percent": {"450 nm": 46, "550 nm": 44, "633 nm": 48, "650 nm": 47}, "permittivity_at_633_nm": {"ε1": 4.4, "ε2": 16}, "interband_ε2": {"0.5 eV": 28, "0.75 eV": 30, "1 eV": 27, "1.25 eV": 21, "1.5 eV": 19, "2 eV": 15, "3 eV": 14, "5 eV": 8.5}, "colour_CIELAB": {"L*": 73, "a*": 3, "b*": -1, "C*": 3}, "sunlight_absorbed_by_an_opaque_piece_percent": 51, "daylight_through_a_10_nm_film_percent": 31, "width_of_hyperbolic_range_eV": 0.0, "absorption_of_a_small_sphere_in_water_um2_per_um3": {"400 to 700 nm": 15, "700 to 1350 nm": 6.1}, "mean_interband_ε2_from_800_to_2500_nm": 26}, "structure": {"origin_choice": 2, "cell": {"a": 4.054, "c": 6.914}, "sites": [["Y", "2c", 0.25, 0.25, 0.3288], ["Ir", "2a", 0.75, 0.25, 0], ["Si", "2c", 0.25, 0.25, 0.801]], "relaxed_in": "r²SCAN", "starting_structure": "a calculated one from the Alexandria database"}, "ground_state": {"method": "r²SCAN", "program": "dft", "energy_above_hull_meV_per_atom": 68, "magnetic_order": "ferromagnetic", "kind_of_order_is_decided_in_this_method": false}, "notes_on_the_results": {"notes": ["The free electrons' plasma energy is 3.07 eV (3.2 across c and 2.9 along c). The mean ε₁ first rises through zero at 0.48 eV, but with an ε₂ of 36 that is too damped to count as a plasmon. The lowest zero that is sharp, or has little loss, is the plasmon at 17.95 eV.", "Up to 8 eV, the mean ε₂ of the transitions between bands has local peaks of 32 at 0.7 eV and 9.5 at 4.5 eV. It is already over 1 at 0.3 eV, the lowest energy that is looked at, so no onset is given. A clear window, in which it stays under 1 just above the plasmon, is looked for only where the plasmon lies under 5 eV.", "At 633 nm, by axis, ε is 8.2 + 15i across c and −3.3 + 16i along c. Depending on the polarisation, it reflects 44% across c and 55% along c, a contrast of 10 points by the unrounded values.", "Between 0.5 and 5 eV, a small sphere of it in water absorbs with its most prominent peak at 3.33 eV, where its cross-section for each volume is 35 μm² per μm³ and ε is −1.5 + 9.2i for the polarisation that absorbs most. By 5 eV that cross-section has risen further, to 44. The sphere's plasmon needs ε₁ near −3.5 and a small ε₂.", "From 1.34 eV to 2.33 eV, ε₁ is negative for one polarisation and positive for another, and that is the widest of several such stretches. But to count as hyperbolic it has to be larger in size than ε₂ in both, and no such range is 0.05 eV wide. Within that stretch it comes nearest at 2.08 eV, where ε is 8.1 + 14i across c and −3.9 + 13i along c.", "The remaining notes are on the crystal's structure and ground state.", "The crystal lies 68 meV per atom above another structure of this formula, one from the Materials Project in space group Pnma.", "The magnetic order is undecided, since a rougher run with opposed spins, which are slight within the atomic spheres, ended near or below parallel spins and wasn't followed up. DFT often gives a metal weak moments that the real one lacks, so this one's may not be real."]}, "run_times": {"this_property": ["r²SCAN single point with independent-particle optics (6 atoms, 720 k-points, 180-point k-mesh for the optics, 88 bands, k·p interpolation between the k-points, spin-polarised): 84 s on 4 vCPUs (Intel Xeon)."]}}